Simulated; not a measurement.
{"formula": "YBiIrO6", "space_group": "P-31c", "property": "magnetic ordering temperature, exchange couplings and magnons", "method": {"name": "r²SCAN linear response, with a classical Monte Carlo", "program": "The DFT code and UppASD 6.0.2", "known_error": "On insulators it came within a fifth of the measured ordering temperature for 10 of 16 in our first test, but within a quarter for only 3 of 11 in a second, where it gave 0.5 to 5 times the measured one."}, "notes": ["These values belong to the calculated collinear order, which may well not be the real one, and another order would have others.", "The spins are turned slightly, with all the electrons free to relax, and the energy is mapped on E = −Σ J e·e over pairs of unit vectors, so a positive J favours parallel spins.", "The response is on a k-mesh of 144 points, with 192 empty bands and a smearing of 0.05 eV.", "The model leaves out anisotropy, which can hold a collinear order against a small gain.", "The Curie–Weiss temperature is much rougher than an ordering temperature, and can have the wrong sign where couplings compete.", "A coupling's neighbours are the number of such pairs that an atom of its first site has, on average.", "With the same couplings, quantum spins S would have mean-field and Curie–Weiss temperatures (S + 1)/S times as large as these classical ones.", "The values leave out spin–orbit coupling.", "The remaining notes are on the crystal's structure and ground state.", "The ground state's two gaps alone don't show whether spin–orbit coupling has inverted the bands.", "With spin–orbit coupling a gap in r²SCAN is usually too narrow, unless the bands are inverted, so it needn't be nearer the real one than the gap without.", "The magnetic orders were compared without spin–orbit coupling, which is strong on Ir, and can change which is lowest.", "r²SCAN can choose the wrong magnetic order, or give one to a crystal that really has none."], "caution": "Some of these results are doubtful; see the notes after them.", "values": {"neel_temperature_K": null, "mean_field_temperature_K": null, "curie_weiss_temperature_K": -309, "model_keeps_the_order": false, "magnon_bandwidth_meV": null, "mean_spins_with_what_they_induce_μB": {"Ir": 2.67}, "chief_couplings": [{"pair": "Ir–Ir", "distance_Å": 5.53, "neighbours": 6, "spins": "parallel", "J_meV": -5.21}, {"pair": "Ir–Ir", "distance_Å": 5.7, "neighbours": 6, "spins": "opposed", "J_meV": -5.93}, {"pair": "Ir–Ir", "distance_Å": 7.94, "neighbours": 6, "spins": "opposed", "J_meV": -2.37}]}, "structure": {"cell": {"a": 5.529, "c": 9.447}, "sites": [["Y", "2c", "1/3", "2/3", 0.25], ["Bi", "2b", 0, 0, 0], ["Ir", "2d", "2/3", "1/3", 0.25], ["O", "12i", 0.0413, 0.3787, 0.6346]], "relaxed_in": "r²SCAN", "starting_structure": "a calculated one from the Alexandria database"}, "ground_state": {"method": "r²SCAN", "program": "dft", "energy_above_hull_meV_per_atom": 85, "magnetic_order": "antiferromagnetic"}, "notes_on_the_results": {"notes": ["In this calculation it is an insulator, with a gap of 0.35 eV. That is judged on a k-mesh, between whose points so narrow a gap may close. The moment on O (0.15 μB) counts as induced, and not as a spin.", "All of one atom's couplings add up to: Ir +18.9 meV. In such a sum each counts as positive where it favours this order. The model fades them out between 7 and 14 Å, and each sum is of the faded ones, though the chief couplings are given whole. In the model, parallel spins lie 49 meV per spin above this order, with the structure held.", "Cooled in UppASD, the model ends in a spiral or canted state, 0.08 meV per spin below this order. That gain is 0.8% of the cooled state's energy. In that state the Ir–Ir pairs at 5.53 Å that are parallel in this order have a mean cosine of +0.64, and the Ir–Ir pairs at 7.94 Å that are opposed in this order have a mean cosine of −0.54.", "In a classical Monte Carlo (UppASD) the cooled state orders at 20 K, against 74 K in mean field. Since that state isn't the collinear order that was calculated, neither of its temperatures is given as a value. Couplings from small turns may not hold so far from the calculated order, so they suggest only that turning some spins would lower it. In one direction its order has next to no stiffness, since its layers or chains are hardly coupled or since couplings cancel, and a lone layer or chain of such spins never quite orders. So the Monte Carlo's figure is only an estimate: the temperature at which the order spreads across the finite sample that was simulated, or across one of its layers. Whether and where the real crystal orders would depend on its anisotropy and on quantum fluctuations, which are left out.", "In our tests this response put near neighbours' couplings up to about 4 meV too far in favour of the order that it started from. With couplings as weak as these, that can decide whether the order is stable, and raise its temperature and its magnons' energies and speeds.", "The remaining notes are on the crystal's structure and ground state.", "Without a U, the gap in r²SCAN of a compound with moments on an open d shell can be several times too narrow."]}, "run_times": {"this_property": ["r²SCAN single point (18 atoms, 75 k-points, spin-polarised, light settings): 14 s on 4 vCPUs (AMD EPYC).", "r²SCAN single point with exchange couplings (18 atoms, 144 k-points, spin-polarised): 4.1 min on 16 vCPUs (AMD EPYC).", "UppASD, classical Heisenberg Monte Carlo temperature scan with the model's ground state (2 spins and 86 couplings per cell, supercells of some thousands of spins): 74 s on 16 vCPUs (AMD EPYC).", "Together these used 87 vCPU-minutes."]}}